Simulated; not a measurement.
{"formula": "Ca2HfWO6", "space_group": "P2_1/c", "property": "dielectric response", "method": {"name": "r²SCAN+U (U = 3 eV on W) finite displacements for the vibrations and the Born charges, by forces and Berry phases, and HSE06 perturbation theory for the electronic permittivity, at 0 K, in its magnetic order and averaged over that order's domains", "program": "dft", "known_error": "In our tests of this method on magnetic insulators in which HSE06 gave a value, most of them with a U, the electronic permittivity was typically 5% from the measured one (12 crystals, whose mean errors reached 10%), and the static one typically 7% (15, many measured at room temperature, whose mean errors reached 21%), but no tested crystal had a moment on a 4d or 5d metal."}, "notes": ["Perturbation theory here doesn't take r²SCAN with spin, so the electronic permittivity is HSE06's, on the same structure.", "The indices and the reflectance, at normal incidence, hold well below the gap and above the vibrations, and the polarisability is by Clausius and Mossotti's relation. A single permittivity is a mean over directions, and the single index and the reflectance follow from the mean electronic permittivity. The principal indices are listed lowest first, and the birefringence is their spread.", "Tensors have x along a and y in the plane of a and b, and a Born tensor is that of the atom at its site's listed position, with a row for each direction of the field. An element's sites are numbered in the structure's order.", "The listed frequencies are harmonic, at Γ and transverse, with each degenerate set given once. Stability away from Γ wasn't calculated.", "The values leave out spin–orbit coupling.", "The remaining notes are on the crystal's structure and ground state.", "The gap in r²SCAN+U may be too narrow, but a U on Mo or W can also open a gap in a crystal that is really a metal.", "The magnetic orders were compared without spin–orbit coupling, which is strong on W, and can change which is lowest.", "r²SCAN+U can choose the wrong magnetic order, or give one to a crystal that really has none."], "caution": "The crystal's structure or ground state is in some doubt; see the notes after the results.", "values": {"static_permittivity": 21.1, "electronic_permittivity": 4.74, "ionic_permittivity": 16.3, "refractive_index": 2.18, "principal_refractive_indices": [2.148, 2.181, 2.199], "birefringence": 0.051, "reflectance_below_the_gap": 0.137, "electronic_polarisability_Å3_per_formula_unit": 16.4, "static_permittivity_tensor": [[18.1, 0, 0.5], [0, 19.8, 0], [0.5, 0, 25.4]], "electronic_permittivity_tensor": [[4.61, 0, 0], [0, 4.84, 0], [0, 0, 4.76]], "born_charges_e": [{"site": "Ca", "mean": 2.48, "tensor": [[2.5, -0.05, -0.03], [-0.23, 2.51, 0.07], [0, 0.09, 2.43]]}, {"site": "Hf", "mean": 5.84, "tensor": [[5.69, -0.5, 0.77], [0.39, 6.01, -0.07], [-0.59, 0.16, 5.81]]}, {"site": "W", "mean": 4.8, "tensor": [[4.3, -0.88, -0.18], [-0.51, 4.89, 0.2], [0.42, -0.1, 5.21]]}, {"site": "O1", "mean": -2.63, "tensor": [[-1.82, 0.08, -0.11], [-0.03, -1.63, -0.02], [0, 0.06, -4.43]]}, {"site": "O2", "mean": -2.53, "tensor": [[-2.79, 1.33, -0.12], [1.14, -3.11, 0.21], [0.09, 0.1, -1.69]]}, {"site": "O3", "mean": -2.64, "tensor": [[-2.88, -1.38, -0.02], [-1.43, -3.22, 0.19], [-0.01, 0.22, -1.82]]}], "infrared_active_frequencies_cm-1": [83, 97, 116, 125, 132, 156, 161, 176, 187, 202, 204, 209, 219, 238, 254, 256, 264, 284, 293, 302, 333, 334, 344, 373, 397, 398, 452, 514, 517, 531, 538, 541, 550], "permittivity_that_each_adds": [0.11, 0.65, 0.11, 0.11, 0.3, 1.45, 0.08, 0.42, 0.91, 1.73, 0.2, 0.94, 0.11, 0.01, 1.05, 0.84, 0.4, 0.49, 1.49, 0.29, 0.06, 0.85, 0.73, 0.85, 0.07, 0.01, 0.01, 0.03, 0.22, 0.38, 0.66, 0.27, 0.54], "other_optical_frequencies_cm-1": [149, 151, 171, 174, 182, 215, 229, 238, 254, 281, 293, 340, 350, 350, 392, 402, 421, 442, 602, 625, 643, 756, 769, 797], "highest_polar_longitudinal_frequency_cm-1": 726}, "structure": {"cell": {"a": 5.537, "b": 5.702, "c": 9.626, "beta": 125.27}, "sites": [["Ca", "4e", 0.2655, 0.052, 0.7494], ["Hf", "2a", 0, 0, 0], ["W", "2d", 0.5, 0, 0.5], ["O", "4e", 0.1525, 0.034, 0.2538], ["O", "4e", 0.2538, 0.7062, 0.056], ["O", "4e", 0.3555, 0.2084, 0.0524]], "relaxed_in": "r²SCAN+U (U = 3 eV on W)", "starting_structure": "a guess, made by putting other elements into a known structure and scaling its cell"}, "ground_state": {"method": "r²SCAN+U", "program": "dft", "energy_above_hull_meV_per_atom": 60, "magnetic_order": "antiferromagnetic"}, "notes_on_the_results": {"notes": ["Of the 16.3 that the ions add to the mean permittivity, 1.73 comes from the vibration at 202 cm⁻¹ (kinetic energy 46% Hf, 21% Ca, 20% O and 13% W), 1.49 from that at 293 cm⁻¹ (80% O) and 1.45 from that at 156 cm⁻¹ (57% Ca, 18% W, 14% O and 10% Hf). The lowest vibration that adds 0.1 or more is at 83 cm⁻¹ (42% Hf, 35% W and 16% O), and adds 0.11. The polar vibrations' mean frequency, weighted by what each adds and taken over inverse squares, is 207 cm⁻¹.", "The lowest optical vibration's kinetic energy is 42% Hf, 35% W and 16% O, and the highest one's 100% O.", "The structure's symmetry forbids piezoelectricity.", "For comparison, the crystal was relaxed again and calculated wholly in PBEsol, with a U of 6.2 eV on W. Its volume there is 0.8% smaller. Its gap on the k-mesh is then 2.40 eV. That gives a mean electronic permittivity of 4.77 and a static one of 20.9, with the lowest vibration at 81 cm⁻¹. That relaxation, and any run in PBEsol with phonons or Berry phases, count in this record's times, but not in its values.", "The remaining notes are on the crystal's structure and ground state.", "The lowest calculated mixture of competing phases rests on the fitted energy of W, with which that metal's compounds are usually off by 0.1 eV for each of its atoms, and seldom by over 0.3. Alloys and other metal-rich compounds of W are left out in r²SCAN+U, and one of them might lower the mixture."]}, "run_times": {"this_property": ["r²SCAN+U finite-difference Γ-point phonons with their ground state (40 atoms, 36 k-points, spin-polarised): 57 min on 16 vCPUs (AMD EPYC).", "r²SCAN+U single point with Berry-phase polarisation, 61 runs (40 atoms, 72 k-points, spin-polarised): 73 s to 6.7 min each on 16 vCPUs, summing to 3.6 h.", "HSE06 single point (40 atoms, 12 k-points, spin-polarised): 19 min on 16 vCPUs (Intel Xeon).", "HSE06 DFPT permittivity and Born charges with their ground state (40 atoms, 12 k-points, further k-points of its own for the field's response, spin-polarised): 42 min on 32 vCPUs (Intel Xeon).", "PBEsol+U single point, 2 runs (40 atoms, 16 k-points, spin-polarised): 55 to 81 s each on 4 vCPUs (Intel Xeon).", "PBEsol+U single point (40 atoms, 90 k-points, spin-polarised): 43 s on 16 vCPUs (AMD EPYC).", "PBEsol+U search for the lowest filling of the orbitals (40 atoms, 6 k-points, spin-polarised, light settings): 4.1 min on 4 vCPUs (AMD EPYC).", "PBEsol+U relaxation (40 atoms, 16 k-points, spin-polarised, 7 steps): 79 s on 16 vCPUs (Intel Xeon).", "PBEsol+U single point with band energies, 3 runs (40 atoms, 90 k-points, spin-polarised): from 69 s (bands at 20 k-points) to 91 s (bands at 28 k-points) on 16 vCPUs (AMD EPYC), summing to 4.1 min.", "PBEsol+U DFPT Γ-point phonons, permittivity and Born charges with their ground state (40 atoms, 36 k-points, further k-points of its own for the field's response, spin-polarised): 27 min on 16 vCPUs (Intel Xeon).", "Together these used 110 vCPU-hours."]}}